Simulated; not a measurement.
{"formula": "CoSb2O6", "space_group": "P321", "property": "band gap", "method": {"name": "HSE06, without phonons or spin–orbit coupling, but for the values that name the coupling", "program": "dft", "known_error": "In our tests on 44 magnetic insulators of 3d metals, HSE06 missed the measured gap, mostly an edge of absorption, by 0.7 eV on average, and was usually too wide."}, "notes": ["The least direct gap is taken within one spin.", "HSE06 can hold up moments and open a false gap in a compound that is really a metal, as many with one d electron or a mixed valence are.", "That is with the moments along c, and is only an estimate, since a magnet's band edges may be other states in the two methods.", "The remaining notes are on the crystal's structure and ground state.", "r²SCAN+U can choose the wrong magnetic order, or give one to a crystal that really has none."], "caution": "The crystal's structure or ground state is in some doubt; see the notes after the results.", "structure": {"cell": {"a": 8.758, "c": 4.451}, "sites": [["Co", "1a", 0, 0, 0], ["Co", "2d", "1/3", "2/3", 0.4965], ["Sb", "3e", 0.3499, 0, 0], ["Sb", "3f", 0.684, 0, 0.5], ["O", "6g", 0.1068, 0.2298, 0.2378], ["O", "6g", 0.1037, 0.5638, 0.2541], ["O", "6g", 0.2152, 0.4368, 0.7394]], "relaxed_in": "r²SCAN+U (U = 2.3 eV on Co)", "starting_structure": "a calculated one from the Alexandria database"}, "values": {"band_gap_eV": 1.0, "gap_type": "between opposite spins", "valence_top_at": "K", "conduction_bottom_at": "Γ", "least_direct_gap_eV": 1.08, "least_direct_gap_at": "Γ", "band_gap_with_spin_orbit_eV": 1.0, "sizes_of_the_largest_moments_within_atomic_spheres_μB": {"Co": 2.61}}, "measured": ["Measured on Co(SbO3)2 (P42/mnm): optical gap 1.82 eV (powder, UV-visible spectroscopy).", "Measured on Co(SbO3)2 (P42/mnm): ordered moment 3.3 μB (powder, for Co, neutron diffraction).", "Measured on Co(SbO3)2 (P42/mnm): ordered moment 3.3 μB (for Co, give or take 0.2, extrapolated to 0 K, by neutron diffraction)."], "ground_state": {"method": "r²SCAN+U", "program": "dft", "energy_above_hull_meV_per_atom": 77, "band_gap_eV": 0.38, "band_gap_with_spin_orbit_eV": 0.38, "magnetic_order": "ferrimagnetic", "kind_of_order_is_decided_in_this_method": false}, "notes_on_the_results": {"notes": ["The valence top is in the minority spin, and the conduction bottom in the other.", "Spin–orbit coupling doesn't change the gap in r²SCAN+U on this structure, and so is taken not to change HSE06's.", "The remaining notes are on the crystal's structure and ground state.", "The crystal lies 77 meV per atom above another structure of this formula, a measured one (COD 1530639) in space group P4_2/mnm.", "The magnetic order is undecided, since the lowest states are too close to rank with confidence.", "The gap depends on the order: in r²SCAN+U and on the same k-points, another state, with opposed spins and no net moment, has a gap that is 0.06 eV narrower."]}, "run_times": {"this_property": ["HSE06 single point with band energies, 2 runs (27 atoms, 36 k-points, bands at 3 k-points, spin-polarised): 4.0 to 6.4 min each on 16 vCPUs (Intel Xeon).", "PBEsol+U single point, 2 runs (27 atoms, 16 k-points, spin-polarised): 14 to 19 s each on 4 vCPUs (Intel Xeon).", "PBEsol+U search for the lowest filling of the orbitals (27 atoms, 16 k-points, spin-polarised, light settings): 66 s on 4 vCPUs (Intel Xeon).", "Together these used 2.9 vCPU-hours."]}}